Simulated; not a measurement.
{"formula": "Sr4MoO6", "space_group": "C2/c", "property": "band gap and magnetic moments under pressure", "method": {"name": "r²SCAN+U (U = 2.7 eV on Mo), from cells of slightly less and more volume with the shape and atoms relaxed, at 0 K", "program": "dft", "known_error": "In our tests of r²SCAN on nine mostly stiff crystals without moments, the gap's dE/d ln V was on average 1.0 eV from the measured one and its dE/dP 7 meV per GPa, though a soft crystal's error per GPa can be many times that, and those tests say nothing of a magnet's slopes."}, "notes": ["The remaining notes are on the crystal's structure and ground state.", "The gap in r²SCAN+U may be too narrow, but a U on Mo or W can also open a gap in a crystal that is really a metal.", "r²SCAN+U can choose the wrong magnetic order, or give one to a crystal that really has none.", "With a U, an order of the d orbitals can distort a crystal far more than it really does."], "caution": "Some of these results are doubtful; see the notes after them.", "structure": {"cell": {"a": 9.763, "b": 9.765, "c": 7.01, "beta": 90.74}, "sites": [["Sr", "4e", 0, 0.1109, 0.25], ["Sr", "4e", 0, 0.745, 0.25], ["Sr", "8f", 0.1823, 0.4289, 0.3886], ["Mo", "4c", 0.25, 0.25, 0], ["O", "8f", 0.0735, 0.3547, 0.0588], ["O", "8f", 0.135, 0.0826, 0.9301], ["O", "8f", 0.2415, 0.3184, 0.7127]], "relaxed_in": "r²SCAN+U (U = 2.7 eV on Mo)", "starting_structure": "a calculated one from the Alexandria database"}, "values": {"gap_slope_with_pressure_meV_per_GPa": -8.1, "gap_slope_with_log_volume_eV": 0.81, "least_direct_gap_slope_with_log_volume_eV": 0.7, "log_moment_slope_with_log_volume": 0.12, "hydrostatic_bulk_modulus_GPa": 101}, "ground_state": {"method": "r²SCAN+U", "program": "dft", "energy_above_hull_meV_per_atom": 27, "band_gap_eV": 1.51, "magnetic_order": "antiferromagnetic"}, "notes_on_the_results": {"notes": ["With 2% less and more volume (steps of 0.02 in ln V), and the shape and atoms relaxed, in the same magnetic order, the pressure changes by +2.11 and −1.93 GPa, which is a bulk modulus of 101 GPa. Each 1% of volume changes a by 0.28%, b by 0.39% and c by 0.32%, and the angles too.", "The r²SCAN+U gap changes by −17 meV when squeezed and by +16 meV when stretched, so dE/d ln V is 0.81 eV and dE/dP is −8.1 meV per GPa.", "The least direct gap changes by −14 meV when squeezed and by +14 meV when stretched, so its dE/d ln V is 0.70 eV and its dE/dP is −6.9 meV per GPa.", "The integral of the spin density's size, which is 0.19 μB per atom, changes by −0.24% when squeezed and by +0.24% when stretched, so d ln m/d ln V is 0.12.", "A slope of under 1 eV in the volume is within the method's error, so even its sign is unsure.", "The remaining notes are on the crystal's structure and ground state.", "The crystal's relaxation began in space group R-3c with 22 atoms in the primitive cell, and didn't keep that symmetry."]}, "run_times": {"this_property": ["r²SCAN+U relaxation in a fixed cell, 9 runs (44 atoms, 60 k-points, spin-polarised): from 66 s (4 steps) to 2.2 min (6 steps) on 16 vCPUs (AMD EPYC), summing to 15 min.", "r²SCAN+U single point with band energies, 3 runs (44 atoms, 60 k-points, bands at 59 k-points, spin-polarised): 67 to 84 s each on 16 vCPUs (AMD EPYC), summing to 3.9 min.", "Together these used 5.1 vCPU-hours."]}}